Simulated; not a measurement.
{"formula": "CsHo3Te5", "space_group": "Pnma", "property": "relaxed structure and formation energy", "method": {"name": "r²SCAN+rVV10", "program": "our DFT code"}, "notes": ["A learned potential took the relaxation's first steps, and DFT finished it. No distortion of lower symmetry was looked for, except any that an order of spins or orbitals brings, so the crystal may be unstable against one.", "The values with spin–orbit coupling rest on a further run, with no atom moved. All the others leave it out. In our tests on six compounds, our DFT code and VASP differed by 0.01 eV per atom on average in the coupling's effect on the formation energy.", "The hull is built from a list of measured and predicted phases of these elements, in the same method. Most of those were relaxed by a learned potential and then loosely by DFT, which in a few left the potential's cell as it was.", "A label such as Ho1 counts that element's sites, in the structure's order.", "The formation energy is relative to bcc Cs, hcp Ho (taken without spin, though weak 5d moments would lower that metal by about 20 meV per atom in r²SCAN with 4f frozen) and trigonal Te.", "Our list of phases has no other structure of this formula, so none was compared.", "Ho is calculated as trivalent, with its 4f electrons held in the core, so their moment and levels are left out. Its PAW file is pslibrary's, regenerated with an added f projector that was set by agreement with VASP.", "Holding 4f in the core leaves false steps in formation energy from one lanthanide to the next. The energy above the hull mostly cancels these steps. A frozen 4f shell overstates the lanthanides' contraction. In our r²SCAN tests against measured cells, insulators' volumes were typically 2% too large with Pr or Nd and 1 to 2% too small with Dy to Tm, against 0.5% too large with Y, La or Lu.", "Without spin–orbit coupling, a narrow gap in r²SCAN+rVV10 of a compound of Sb, Te, Hg or Tl can be too wide as well as too narrow.", "With spin–orbit coupling a gap in r²SCAN+rVV10 is usually too narrow, so it needn't be nearer the real one than the gap without.", "Its values with spin–orbit coupling are our DFT code's without it, plus the changes that VASP finds in r²SCAN, since our DFT code can't add it with our PAW files that hold 4f electrons in the core."], "structure": {"cell": {"a": 23.736, "b": 4.359, "c": 12.832}, "sites": [["Cs", "4c", 0.086, 0.25, 0.1387], ["Ho", "4c", 0.1763, 0.25, 0.7974], ["Ho", "4c", 0.196, 0.25, 0.4498], ["Ho", "4c", 0.4444, 0.25, 0.1097], ["Te", "4c", 0.048, 0.25, 0.7758], ["Te", "4c", 0.068, 0.25, 0.4415], ["Te", "4c", 0.3041, 0.25, 0.7903], ["Te", "4c", 0.3146, 0.25, 0.1232], ["Te", "4c", 0.3231, 0.25, 0.4583]], "relaxed_in": "r²SCAN+rVV10", "before_relaxation": {"source": "a calculated one from the Materials Project", "space_group": "Pnma", "cell": {"a": 23.739, "b": 4.398, "c": 13.141}, "sites": [["Cs", "4c", 0.0888, 0.25, 0.1454], ["Ho", "4c", 0.1749, 0.25, 0.7975], ["Ho", "4c", 0.1977, 0.25, 0.4539], ["Ho", "4c", 0.4444, 0.25, 0.1079], ["Te", "4c", 0.0471, 0.25, 0.769], ["Te", "4c", 0.0688, 0.25, 0.4442], ["Te", "4c", 0.3028, 0.25, 0.7982], ["Te", "4c", 0.3139, 0.25, 0.125], ["Te", "4c", 0.3256, 0.25, 0.4549]]}}, "values": {"formation_energy_eV_per_atom": -1.675, "energy_above_hull_meV_per_atom": 0, "band_gap_eV": 1.06, "gap_is_direct": true, "least_direct_gap_eV": 1.06, "density_g_per_cm3": 6.33, "volume_Å3_per_atom": 36.88, "magnetic_order_without_4f_moments": "none", "formation_energy_with_spin_orbit_eV_per_atom": -1.659, "band_gap_with_spin_orbit_eV": 0.79, "least_direct_gap_with_spin_orbit_eV": 0.79, "dimensions_of_bonding": 3, "is_polar": false, "nearest_neighbours_Å": {"Ho–Te": 2.99, "Cs–Te": 3.84}, "neighbours": {"Cs": "7 Te at 3.84 to 4.01 Å [1 more Te at 4.74 Å]", "Ho1, Ho2 and Ho3": "6 Te at 2.99 to 3.13 Å [HoTe₆ octahedron, angles 85 to 95°]", "Te1": "3 Ho (2 at 3.05 and 1 at 3.06 Å) and 2 Cs at 4.01 Å", "Te2": "4 Ho (1 at 3.01, 1 at 3.04 and 2 at 3.08 Å) and 1 Cs at 3.91 Å", "Te3 and Te5": "3 Ho at 2.99 to 3.04 Å and 2 Cs at 3.84 to 3.92 Å", "Te4": "5 Ho (1 at 3.09 and 4 at 3.13 Å)"}, "lowest_mixture_of_other_formulas": [{"formula": "Cs3Ho11Te18", "space_group": "C2/m", "share_of_atoms": 0.889, "formation_energy_eV_per_atom": -1.671, "structure_is_by_analogy": true}, {"formula": "CsHoTe2", "space_group": "P6_3/mmc", "share_of_atoms": 0.111, "formation_energy_eV_per_atom": -1.654, "structure_is_by_analogy": true}], "energy_above_that_mixture_meV_per_atom": -6}, "notes_on_the_results": {"notes": ["Through its 6 Te, Ho1 shares edges with 7 Ho, and corners with 2 Ho (Ho–Te–Ho 179°). Through its 6 Te, Ho2 shares edges with 7 Ho, and corners with 3 Ho (Ho–Te–Ho 169 to 179°). Through its 6 Te, Ho3 shares edges with 8 Ho, and a corner with 1 Ho (Ho–Te–Ho 169°). That count leaves out Cs.", "The relaxed crystal is itself among the listed phases, one from the Materials Project, and the Materials Project or the COD lists a sample in its space group.", "No moments survive from a start with parallel spins.", "The band gap is direct, at Γ.", "In VASP's r²SCAN, the gap with spin–orbit coupling is 0.83 eV, against 1.09 eV without it. Its band edges weren't searched for again with spin–orbit coupling, so its gap with that may be too wide."], "on_the_method": {"known_error": "On compounds with a large volume per atom in our tests, it missed measured formation enthalpies by 0.06 eV per atom and volumes by 1.7% on average. Its competing phases and elements may have used any of our builds. Put on one zero, their energies agreed within 0.13 meV per atom in nine of ten, but about one magnetic run in fifty ended in another state."}}, "run_times": {"relaxation_and_ground_state": ["The learned potential PET-OMat, first guess at the structure, which DFT may not use (36 atoms): 9 s on 4 vCPUs (AMD EPYC).", "Our DFT code, r²SCAN+rVV10 single point (36 atoms, 10 k-points, spin-polarised): 24 s on 16 vCPUs (AMD EPYC).", "Our DFT code, r²SCAN+rVV10 relaxation, 2 runs (36 atoms): 24 s (42 k-points, 2 steps) and 33 s (10 k-points, 7 steps) on 16 vCPUs (AMD EPYC).", "Our DFT code, r²SCAN+rVV10 single point with band energies, 3 runs (36 atoms, 10 k-points): from 13 s (bands at 7 k-points) to 35 s (bands at 30 k-points) on 16 vCPUs (AMD EPYC), summing to 67 s."]}}